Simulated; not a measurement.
{"formula": "MgRuIrSb", "space_group": "F-43m", "property": "orbital make-up of the electronic states", "method": {"name": "r²SCAN, with Löwdin's projections of the states", "program": "our DFT code", "known_error": "In our tests on 61 crystals, our DFT code and VASP agreed within 0.05 eV on a centre and 1 point on a share nine times in ten, but another choice of orbitals often changes a share by 10 to 60% of itself, and typically moves a centre by 0.1 eV, or by 0.3 for an early metal's d and 0.7 for a metal's p."}, "notes": ["Our DFT code projects the states on free atoms' orbitals, made orthogonal by Löwdin's method, and our own script averages over energy, so counts and shares are approximate.", "A shell's centre is the mean energy of the middle 80% of its filled states, over all its element's atoms, and its marks are the means around their 10% and 90% points. Its count includes its share of the bonds, so a formally empty shell has one too.", "Energies are from the Fermi level, and states are counted down to −12 eV, or −17 for Sb 5s and Sb 5p. A shell may have gaps between its marks, so its centre is a mean and needn't be a level. Weight in a distant band can pull a mark far out, and the centre too.", "Densities of states are of both spins, and are converged to about 5%, except beside narrow peaks and in dips. Those at the Fermi level are averaged over about 0.1 eV, so beside a steep edge they take in its tail.", "The rest of the states lies in shells that aren't named, such as most elements' outer s, or in no orbital, as between the atoms. Most metals' empty p shells aren't projected on, so their neighbours' counts and shares take in part of that weight.", "These states are calculated without spin–orbit coupling, which would split Ir 5d and Sb 5p."], "values": {"filled_shells": {"Ru 4d": {"electrons_per_atom": 7.8, "centre_eV": -2.8, "lower_mark_eV": -5.6, "upper_mark_eV": -1.5}, "Ir 5d": {"electrons_per_atom": 8.4, "centre_eV": -3.65, "lower_mark_eV": -6.0, "upper_mark_eV": -1.9}, "Sb 5s": {"electrons_per_atom": 1.5, "centre_eV": -11.63, "lower_mark_eV": -12.6, "upper_mark_eV": -6.0}, "Sb 5p": {"electrons_per_atom": 3.4, "centre_eV": -5.88, "lower_mark_eV": -7.7, "upper_mark_eV": -2.8}}, "states_at_the_fermi_level_per_eV_per_atom": 0.29, "mean_states_per_eV_per_atom_in_ranges_from_the_fermi_level": {"−1.5 to 0 eV": 0.25, "−0.3 to 0 eV": 0.18, "0 to 0.3 eV": 0.66, "0 to 1.5 eV": 0.6}, "shares_at_the_fermi_level_percent": {"Ru 4d": 47, "Ir 5d": 27, "Sb 5s": 10, "Sb 5p": 6, "the rest": 10}, "states_at_the_fermi_level_per_eV_per_atom_of_its_element": {"Ru 4d": 0.54, "Ir 5d": 0.31, "Sb 5s": 0.11, "Sb 5p": 0.068}}, "structure": {"cell": {"a": 6.285}, "sites": [["Mg", "4a", 0, 0, 0], ["Ru", "4c", 0.25, 0.25, 0.25], ["Ir", "4d", 0.75, 0.75, 0.75], ["Sb", "4b", 0.5, 0.5, 0.5]], "relaxed_in": "r²SCAN", "starting_structure": "a calculated one from the Alexandria database"}, "ground_state": {"method": "r²SCAN", "program": "our DFT code", "energy_above_hull_meV_per_atom": 86, "magnetic_order": "none"}, "notes_on_the_results": {"notes": ["Within 1.5 eV of the Fermi level the density of states, per eV and atom and averaged over about 0.1 eV, is highest (1.28) at +0.30 eV. It stays above half of that from +0.18 to +0.72 eV. Within 1.5 eV of the Fermi level it is lowest (0.15) at −0.30 eV."]}, "run_times": {"this_property": ["Our DFT code, r²SCAN single point with density of states (4 atoms, 10×10×10 k-mesh, 18×18×18 k-mesh for the density of states): 20 s on 4 vCPUs (AMD EPYC)."]}}